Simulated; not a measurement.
{"formula": "Au7In2SnBi2", "space_group": "C2/m", "property": "Bader charges", "method": {"name": "r²SCAN, with Bader's analysis of the density", "program": "our DFT code", "known_error": "In our tests on over 100 crystals, our DFT code's and VASP's mean charges of an element differed by 0.01 e in the median, and by about 0.3 e at most, in perchlorates, where our DFT code's match a calculation with all the electrons."}, "notes": ["Sites are numbered by element in the order of the structure's list, and are given only where an element's atoms differ by 0.05 e or more.", "A Bader charge is not an oxidation state: in a salt it's usually smaller, and in an alloy it also counts how the atoms share the space.", "Our own script averages the atoms' charges, and gives any maximum of the density on a bond between two like atoms of a non-metal or metalloid to those atoms.", "Electrons between the atoms, as in an electride, count as an atom's unless the density has a maximum there.", "The values leave out spin–orbit coupling."], "structure": {"cell": {"a": 6.016, "b": 5.858, "c": 15.856, "beta": 94.78}, "sites": [["Au", "2a", 0, 0, 0], ["Au", "4i", 0.1182, 0, 0.424], ["Au", "8j", 0.2109, 0.2489, 0.8609], ["In", "4i", 0.0668, 0, 0.2549], ["Sn", "2b", 0, 0.5, 0], ["Bi", "4i", 0.3846, 0, 0.5875]], "relaxed_in": "r²SCAN", "starting_structure": "a calculated one from the Alexandria database"}, "values": {"mean_charges_e": {"Au": -0.46, "In": 0.75, "Sn": 0.79, "Bi": 0.47}, "charges_of_unlike_sites_e": {"Au1": -0.35, "Au2": -0.64, "Au3": -0.4}, "mean_basin_volumes_Å3": {"Au": 22.9, "In": 22.3, "Sn": 17.8, "Bi": 27.8}}, "ground_state": {"method": "r²SCAN", "program": "our DFT code", "energy_above_hull_meV_per_atom": 106, "magnetic_order": "none"}, "run_times": {"this_property": ["Our DFT code, r²SCAN single point with Bader charges (12 atoms, 392 k-points): 27 s on 16 vCPUs (Intel Xeon)."]}}